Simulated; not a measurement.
{"formula": "MgRhPuO6", "space_group": "P-31c", "property": "relaxed structure and formation energy", "method": {"name": "r²SCAN+U (U = 1 eV on Pu)", "program": "dft", "known_error": "On 18 oxides and halides of Np and Pu in our tests, each left out of the fit of its elements' energies, it missed measured formation enthalpies by 0.04 eV per atom on average, but, partly against estimated enthalpies, it put some halides 0.05 to 0.27 too low."}, "notes": ["A learned potential took the relaxation's first steps, and DFT finished it. No distortion of lower symmetry was looked for, except any that an order of spins or orbitals brings, so the crystal may be unstable against one.", "The values with spin–orbit coupling rest on a further run, with no atom moved and the spins started along c. All the others leave it out.", "The hull is built from a list of measured and predicted phases of these elements, in the same method. Most of those were relaxed by a learned potential and then loosely by DFT, which in a few left the potential's cell as it was.", "The energies of the metals with a U, and of O₂, F₂ and Cl₂, each have a shift that is fitted to measured formation enthalpies.", "The density takes Pu's mass number as 244.", "The formation energy is relative to hcp Mg, fcc Rh, Pu's fitted energy and O₂'s fitted energy.", "Our list of phases has no other structure of this formula, so none was compared.", "The moments on plutonium are the spins alone, without the orbital moment, which opposes the spin and is usually as large or larger. The real moments on plutonium, and their order, may be quite different, or they may vanish.", "Plutonium has no stable isotope, so this crystal is radioactive.", "The formation energy isn't corrected for spin–orbit coupling.", "In our tests on NpO₂ and PuO₂, the gap in r²SCAN+U was 0.9 to 1.4 eV too narrow (against the measured gaps in McCleskey et al., J. Appl. Phys. 113, 013515, 2013).", "r²SCAN+U can choose the wrong magnetic order, or give one to a crystal that really has none."], "caution": "Some of these results are doubtful; see the notes after them.", "structure": {"cell": {"a": 5.102, "c": 9.277}, "sites": [["Mg", "2b", 0, 0, 0], ["Rh", "2c", "1/3", "2/3", 0.25], ["Pu", "2d", "2/3", "1/3", 0.25], ["O", "12i", 0.0038, 0.3403, 0.1303]], "relaxed_in": "r²SCAN+U (U = 1 eV on Pu)", "before_relaxation": {"source": "a calculated one from the Alexandria database", "space_group": "P-31c", "cell": {"a": 5.139, "c": 9.473}, "sites": [["Mg", "2b", 0, 0, 0], ["Rh", "2c", "1/3", "2/3", 0.25], ["Pu", "2d", "2/3", "1/3", 0.25], ["O", "12i", 0.0022, 0.3393, 0.1306]]}}, "values": {"formation_energy_eV_per_atom": -2.096, "energy_above_hull_meV_per_atom": 137, "band_gap_eV": 0.86, "gap_is_direct": false, "least_direct_gap_eV": 0.99, "density_g_per_cm3": 7.42, "volume_Å3_per_atom": 11.62, "magnetic_order": "antiferromagnetic", "kind_of_order_is_decided_in_this_method": false, "net_moment_μB_per_formula_unit": 0.0, "band_gap_with_spin_orbit_eV": 0.84, "dimensions_of_bonding": 3, "is_polar": false, "nearest_neighbours_Å": {"Rh–O": 2.01, "Pu–O": 2.03, "Mg–O": 2.11}, "neighbours": {"Mg": "6 O at 2.11 Å [MgO₆ octahedron]", "Rh": "6 O at 2.01 Å [RhO₆ octahedron]", "Pu": "6 O at 2.03 Å [PuO₆ octahedron, angles 86 to 93°]", "O": "1 Rh at 2.01 Å, 1 Pu at 2.03 Å and 1 Mg at 2.11 Å"}, "shortest_distances_of_other_pairs_Å": {"Rh–Pu": 2.95, "Mg–Rh": 3.75, "Mg–Pu": 3.75}, "lowest_mixture_of_other_formulas": [{"formula": "PuO2", "space_group": "Fm-3m", "share_of_atoms": 0.333, "formation_energy_eV_per_atom": -3.613, "structure_is_from": "the Materials Project"}, {"formula": "RhO2", "space_group": "P4_2/mnm", "share_of_atoms": 0.333, "formation_energy_eV_per_atom": -1.055, "structure_is_from": "the Materials Project"}, {"formula": "MgO", "space_group": "Fm-3m", "share_of_atoms": 0.222, "formation_energy_eV_per_atom": -3.047, "structure_is_from": "the Materials Project"}, {"formula": "O2", "share_of_atoms": 0.111}], "energy_above_that_mixture_meV_per_atom": 137}, "notes_on_the_results": {"notes": ["Through its 6 O, Mg shares corners with 6 Rh and 6 Pu. Through its 6 O, Rh shares edges with 3 Pu, and corners with 6 Mg. Through its 6 O, Pu shares edges with 3 Rh, and corners with 6 Mg.", "The magnetic order is undecided, since the lowest states are too close to rank with confidence.", "Occupations of the f shells' natural orbitals, out of 1 for each spin, with U = 1 eV on Pu: Pu, majority 0.99, 0.56 × 2, 0.48, 0.26, 0.24 × 2 and minority 0.34 × 2, 0.31, 0.18, 0.17 × 2, 0.01. These 5f orbitals are found without spin–orbit coupling, which would mix them, so the real states are combinations of them.", "The electrons with a U may settle in several states, and this is the lowest that a search found in this cell.", "The band gap is indirect, from a point near k = (0.67, −0.33, 0.48) to L. The least direct gap lies at a point near k = (0.37, 0.25, 0.5). Here k is in the reciprocal axes of the conventional cell."]}, "run_times": {"relaxation_and_ground_state": ["The learned potential PET-OMat, first guess at the structure, which DFT may not use (18 atoms): 7 s on 4 vCPUs (Intel Xeon).", "r²SCAN+U single point, 10 runs (18 atoms): from 14 s (75 k-points, light settings) to 53 s (75 k-points, spin-polarised, light settings) on 4 vCPUs (Intel Xeon), summing to 6.3 min.", "r²SCAN+U single point, 7 runs (spin-polarised): from 16 s to 49 s (both of those: 18 atoms, 256 k-points) on 16 vCPUs, summing to 3.8 min.", "r²SCAN+U search for the lowest filling of the orbitals, 2 runs (18 atoms, 18 k-points, spin-polarised, light settings): 28 s to 3.6 min each on 4 vCPUs (Intel Xeon).", "r²SCAN+U relaxation (18 atoms, 108 k-points, spin-polarised, 5 steps): 62 s on 16 vCPUs (Intel Xeon).", "r²SCAN+U single point with band energies, 2 runs (18 atoms, 256 k-points, spin-polarised): 21 s (bands at 26 k-points) and 29 s (bands at 73 k-points) on 16 vCPUs (AMD EPYC).", "r²SCAN+U single point with band energies (18 atoms, 75 k-points, bands at 11 k-points, spin-polarised): 95 s on 4 vCPUs (Intel Xeon).", "r²SCAN+U+SOC single point with band energies (18 atoms, 75 k-points, bands at 11 k-points): 56 s on 16 vCPUs (AMD EPYC).", "Together these used 2.6 vCPU-hours."]}}